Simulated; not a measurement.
{"material": "amorphous SiO₂/largely crystalline HfO₂ with an oxide layer of 50% Li and 50% Mg", "family": "dipole layers between amorphous silica and largely crystalline hafnia", "design": {"dopant": "Li", "codopant": "Mg", "share": 50}, "added_cations_1e14_per_cm2": {"Li": 3.63, "Mg": 3.63}, "method": "Learned potentials made this structure. NEP89 quenched the two films, and PET-MAD relaxed them, and then, with every mass set to 25 u, melted the middle of the stack at 5000 K, held it at 3200 K for 4.5 ps, cooled it to 1400 K in 9 ps and then to 100 K, and relaxed it. r²SCAN at 500 eV (PAW, Γ point, dipole correction) then relaxed it for up to 12 steps, towards 0.12 eV/Å. Atoms tagged 0 stayed where the potentials put them, and those tagged 2 moved as one body. The undoped stacks' and crystalline oxides' values were calculated beforehand in the DFT code, with the same PAW files. A threshold shift is the vacuum step of a blank, which is the same stack with a layer of HfO₂, less this stack's.", "check_against_measurements": "This method missed its check: for six elements, differences between mean shifts were 0.32 V off, where 0.25 was allowed and predicting no change gives 0.44. That supports a large change's direction, and not its size. The other quantities are unchecked. No measured shift was compared for Li.", "limits": "There is no silicon channel, gate metal or fixed charge, and the layer was put at the interface by hand. The potentials have no explicit long-range electrostatics. PET-MAD's energies favour large dipoles more than r²SCAN's do, so it probably exaggerates differences between layers. The slab's free faces can set its gap. The melt's height is fixed by an assumed volume for each oxide, which the added thickness mostly repeats.", "note": "This is one small glass. Its step scatters from glass to glass by 0.6 to 1.2 V, depending on the layer, so only the mean of many is a prediction. A state's shares are as the DFT code divides it among the atoms, and another division would give other shares.", "zero_of_the_shifts": "The blank only adds HfO₂ to HfO₂, which should shift nothing, yet its vacuum step lies 0.26 ± 0.05 V from that of the stack with no layer, for an unknown cause. So the zero of these shifts is unsure by about that much, and those from the blank were mostly more negative than the measured ones.", "threshold_shift_of_all_cells_V": {"mean": -0.678, "standard_error": 0.085, "cells": 128, "mean_from_the_stack_with_no_layer": -0.414}, "r2SCAN": {"vacuum_step_hafnia_less_silica_eV": 0.544, "slab_gap_eV": 4.217, "highest_filled_state_shares": {"Si": 0.0, "O": 0.95, "Hf": 0.05, "Li": 0.0, "Mg": 0.0}, "lowest_empty_state_shares": {"Si": 0.07, "O": 0.56, "Hf": 0.31, "Li": 0.02, "Mg": 0.04}, "threshold_shift_V": -2.084, "largest_force_left_eV_per_angstrom": 0.09, "dopants": {"Li": {"effective_coordination_number": 3.6, "oxygen_bond_angstrom": 1.995, "share_of_its_oxygens_on_Si": 0.71, "share_of_its_oxygens_on_Hf": 0.47}, "Mg": {"effective_coordination_number": 3.91, "oxygen_bond_angstrom": 1.989, "share_of_its_oxygens_on_Si": 0.25, "share_of_its_oxygens_on_Hf": 0.75}}, "Si_O_Si_bridges": 41, "oxygens_on_one_Si": 14, "O_O_bonds": 0}, "structure_from_the_learned_potentials": {"cell_angstrom": [10.5, 10.5, 28.0], "elements": "Si O Si O O O O Si Si Si O Si Si O O O O O Si O O O Si Si O O Si O O Si Si O Si O O O O O Si O O Si O O O O O Si Si O O O O Si Si O O O O O O Si Si O O O O Si O Si O O O Hf Hf O Hf Hf O Hf Hf O O O O O O O O O Hf Hf Hf O O O O O O O Hf Hf Hf Hf O O O O Hf O O O Hf O O Hf O O O O O Hf O O O O O Hf O O O O Hf O Hf Hf Hf Hf O O O O O Hf O O Li O Li Li Li O Mg Mg O Mg O Mg", "tags": "11111001000011011001110101010110000100111000010100101100000111001011101122211121121121111122211112121112121211111212221211212212111211111211122111111111111111", "positions_angstrom": [[6.327, 6.954, 9.7], [6.453, 10.241, 12.38], [0.692, 3.846, 10.547], [0.717, 0.667, 12.349], [7.204, 0.355, 9.875], [4.228, 0.771, 6.103], [3.615, 0.023, 8.458], [0.106, 6.777, 10.273], [8.544, 1.323, 6.219], [1.654, 8.799, 6.724], [7.317, 7.693, 6.201], [6.32, 3.353, 6.256], [5.784, 6.589, 12.54], [7.119, 3.059, 10.197], [10.498, 6.438, 8.645], [5.721, 5.377, 13.626], [0.564, 5.351, 10.972], [3.289, 8.769, 6.554], [4.272, 9.977, 7.073], [6.708, 8.44, 10.221], [9.7, 3.218, 10.252], [9.388, 9.458, 12.202], [1.027, 1.058, 5.935], [5.761, 3.064, 9.301], [3.034, 5.487, 8.12], [4.662, 2.088, 9.984], [7.544, 6.204, 6.843], [9.654, 8.764, 14.687], [8.376, 9.32, 8.084], [3.785, 0.933, 10.676], [8.369, 2.977, 11.216], [3.107, 3.1, 7.23], [0.102, 6.146, 7.065], [7.594, 2.522, 5.671], [7.888, 10.376, 5.804], [8.31, 3.803, 12.54], [9.104, 5.886, 6.536], [1.35, 9.315, 8.265], [1.878, 1.798, 12.601], [9.889, 0.277, 9.906], [1.281, 7.733, 10.841], [2.081, 4.222, 7.765], [1.308, 1.248, 7.54], [0.946, 4.78, 6.757], [2.177, 1.953, 5.156], [1.48, 3.075, 11.693], [8.712, 1.345, 7.864], [6.261, 9.867, 10.831], [7.343, 9.203, 6.804], [6.665, 4.953, 6.263], [8.702, 1.474, 11.845], [1.139, 9.95, 5.676], [4.658, 10.084, 10.653], [3.955, 5.677, 9.464], [8.544, 0.18, 8.988], [5.803, 9.532, 7.195], [6.145, 2.661, 7.734], [0.892, 7.412, 6.415], [7.179, 6.339, 8.422], [3.385, 1.275, 12.231], [1.32, 3.58, 9.059], [9.816, 0.33, 11.572], [2.012, 0.276, 8.652], [4.918, 3.121, 5.418], [6.292, 6.043, 11.055], [10.025, 1.533, 5.574], [2.192, 0.883, 10.119], [8.835, 9.955, 15.483], [5.061, 4.488, 9.27], [3.613, 2.255, 5.929], [4.785, 7.049, 9.179], [9.091, 9.834, 17.11], [2.081, 9.571, 20.995], [9.087, 7.899, 22.125], [0.348, 5.463, 20.516], [0.466, 6.124, 18.605], [9.056, 2.554, 19.856], [0.048, 6.468, 15.29], [9.097, 4.473, 21.022], [2.395, 6.884, 12.371], [5.186, 7.563, 17.904], [7.338, 6.654, 22.253], [3.86, 3.532, 19.489], [7.351, 1.038, 19.707], [5.585, 1.507, 21.699], [2.038, 1.784, 17.948], [7.72, 6.077, 18.591], [9.268, 0.977, 15.054], [2.28, 8.605, 13.646], [4.197, 10.49, 15.552], [3.828, 0.172, 21.532], [7.329, 0.171, 21.543], [5.585, 7.908, 22.118], [3.692, 6.331, 18.556], [4.037, 3.932, 15.831], [0.346, 4.459, 15.716], [2.598, 5.526, 14.033], [3.84, 9.094, 22.835], [4.374, 7.675, 15.913], [9.088, 1.503, 21.715], [0.3, 0.376, 17.826], [2.24, 3.938, 15.093], [3.638, 0.585, 17.629], [3.848, 5.466, 20.515], [6.936, 8.614, 18.238], [2.087, 1.507, 21.697], [8.572, 6.024, 14.658], [2.076, 7.0, 20.318], [5.773, 0.046, 14.25], [3.854, 0.944, 19.668], [7.637, 3.744, 15.883], [5.948, 6.039, 16.647], [2.092, 2.611, 19.937], [5.598, 4.48, 21.012], [0.298, 6.788, 13.343], [0.327, 0.169, 21.542], [5.578, 6.999, 20.312], [3.837, 6.652, 22.256], [1.603, 7.364, 16.301], [0.333, 9.089, 22.843], [5.358, 1.702, 17.682], [7.796, 5.598, 16.664], [7.327, 9.092, 22.844], [1.759, 10.212, 16.564], [2.097, 4.477, 21.014], [0.338, 6.648, 22.262], [7.318, 3.556, 19.376], [7.353, 5.464, 20.515], [0.342, 3.528, 19.572], [0.334, 8.906, 18.665], [7.232, 9.76, 15.26], [5.587, 9.572, 20.983], [2.855, 8.855, 15.49], [3.68, 9.038, 18.035], [8.929, 7.621, 12.878], [8.862, 7.992, 18.492], [5.615, 2.513, 19.854], [2.084, 7.903, 22.124], [3.189, 5.648, 10.857], [4.368, 7.361, 12.551], [0.329, 0.968, 19.738], [9.09, 6.996, 20.317], [9.081, 9.567, 20.998], [1.825, 7.506, 18.378], [1.903, 2.259, 14.128], [9.25, 7.054, 16.801], [8.071, 1.712, 13.67], [9.482, 1.971, 17.824], [0.584, 9.444, 13.47], [7.102, 0.092, 18.078], [10.26, 2.39, 8.542], [6.259, 1.858, 14.447], [4.575, 5.82, 15.174], [9.343, 2.71, 16.066], [6.982, 7.579, 13.008], [7.424, 4.557, 13.966], [9.177, 7.07, 10.95], [5.714, 2.849, 16.092]]}, "structure_after_r2SCAN": {"cell_angstrom": [10.5, 10.5, 28.0], "elements": "Si O Si O O O O Si Si Si O Si Si O O O O O Si O O O Si Si O O Si O O Si Si O Si O O O O O Si O O Si O O O O O Si Si O O O O Si Si O O O O O O Si Si O O O O Si O Si O O O Hf Hf O Hf Hf O Hf Hf O O O O O O O O O Hf Hf Hf O O O O O O O Hf Hf Hf Hf O O O O Hf O O O Hf O O Hf O O O O O Hf O O O O O Hf O O O O Hf O Hf Hf Hf Hf O O O O O Hf O O Li O Li Li Li O Mg Mg O Mg O Mg", "tags": "11111001000011011001110101010110000100111000010100101100000111001011101122211121121121111122211112121112121211111212221211212212111211111211122111111111111111", "positions_angstrom": [[6.337, 6.954, 9.695], [6.518, 10.253, 12.312], [0.703, 3.866, 10.527], [0.749, 0.716, 12.329], [7.188, 0.372, 9.83], [4.228, 0.771, 6.103], [3.615, 0.023, 8.458], [0.15, 6.802, 10.261], [8.544, 1.323, 6.219], [1.654, 8.799, 6.724], [7.317, 7.693, 6.201], [6.32, 3.353, 6.256], [5.89, 6.604, 12.519], [7.131, 3.087, 10.19], [10.498, 6.438, 8.645], [5.853, 5.389, 13.592], [0.572, 5.365, 10.948], [3.289, 8.769, 6.554], [4.272, 9.977, 7.073], [6.703, 8.454, 10.169], [9.722, 3.234, 10.182], [9.407, 9.492, 12.074], [1.027, 1.058, 5.935], [5.773, 3.068, 9.299], [3.034, 5.487, 8.12], [4.68, 2.084, 9.964], [7.544, 6.204, 6.843], [9.84, 8.937, 14.524], [8.376, 9.32, 8.084], [3.794, 0.944, 10.669], [8.41, 3.018, 11.165], [3.107, 3.1, 7.23], [0.102, 6.146, 7.065], [7.594, 2.522, 5.671], [7.888, 10.376, 5.804], [8.477, 3.876, 12.466], [9.104, 5.886, 6.536], [1.35, 9.315, 8.265], [1.906, 1.851, 12.599], [9.916, 0.35, 9.862], [1.381, 7.732, 10.745], [2.081, 4.222, 7.765], [1.308, 1.248, 7.54], [0.946, 4.78, 6.757], [2.177, 1.953, 5.156], [1.477, 3.106, 11.685], [8.712, 1.345, 7.864], [6.264, 9.872, 10.789], [7.343, 9.203, 6.804], [6.665, 4.953, 6.263], [8.724, 1.521, 11.803], [1.139, 9.95, 5.676], [4.657, 10.088, 10.647], [3.966, 5.664, 9.455], [8.544, 0.18, 8.988], [5.803, 9.532, 7.195], [6.145, 2.661, 7.734], [0.892, 7.412, 6.415], [7.179, 6.339, 8.422], [3.404, 1.329, 12.207], [1.356, 3.564, 9.059], [9.847, 0.385, 11.542], [2.012, 0.276, 8.652], [4.918, 3.121, 5.418], [6.372, 6.044, 11.034], [10.025, 1.533, 5.574], [2.202, 0.891, 10.109], [9.105, 10.142, 15.348], [5.08, 4.492, 9.249], [3.613, 2.255, 5.929], [4.791, 7.039, 9.188], [9.416, 9.98, 16.958], [2.447, 9.707, 20.78], [9.453, 8.035, 21.91], [0.714, 5.599, 20.302], [0.84, 6.269, 18.387], [9.417, 2.705, 19.67], [0.424, 6.486, 15.168], [9.463, 4.609, 20.807], [2.468, 6.917, 12.319], [5.522, 7.725, 17.736], [7.704, 6.79, 22.038], [4.228, 3.678, 19.266], [7.703, 1.182, 19.502], [5.952, 1.643, 21.484], [2.388, 2.007, 17.643], [8.097, 6.214, 18.389], [9.534, 1.163, 14.924], [2.473, 8.713, 13.472], [4.454, 10.654, 15.368], [4.194, 0.308, 21.317], [7.696, 0.307, 21.328], [5.951, 8.044, 21.903], [4.042, 6.473, 18.339], [4.285, 4.023, 15.756], [0.524, 4.498, 15.713], [2.569, 5.557, 14.102], [4.206, 9.23, 22.62], [4.664, 7.829, 15.722], [9.454, 1.639, 21.5], [0.634, 0.513, 17.639], [2.435, 3.92, 15.179], [3.964, 0.734, 17.435], [4.214, 5.602, 20.3], [7.292, 8.738, 18.047], [2.453, 1.643, 21.482], [8.84, 6.127, 14.473], [2.442, 7.136, 20.103], [6.048, 0.253, 14.166], [4.152, 1.096, 19.455], [7.907, 3.878, 15.766], [6.254, 6.182, 16.492], [2.455, 2.755, 19.724], [5.964, 4.616, 20.797], [0.494, 6.94, 13.229], [0.693, 0.305, 21.327], [5.944, 7.136, 20.098], [4.204, 6.788, 22.041], [1.916, 7.505, 16.113], [0.699, 9.225, 22.628], [5.708, 1.805, 17.49], [8.103, 5.751, 16.477], [7.693, 9.228, 22.629], [2.073, 10.316, 16.403], [2.463, 4.613, 20.799], [0.704, 6.784, 22.047], [7.676, 3.7, 19.166], [7.719, 5.6, 20.3], [0.705, 3.674, 19.355], [0.674, 9.052, 18.484], [7.49, 9.975, 15.192], [5.953, 9.708, 20.768], [3.138, 8.989, 15.283], [4.022, 9.186, 17.86], [9.032, 7.68, 12.894], [9.226, 8.121, 18.286], [5.982, 2.655, 19.656], [2.45, 8.039, 21.909], [3.209, 5.6, 10.847], [4.456, 7.32, 12.505], [0.764, 1.12, 19.524], [9.457, 7.132, 20.102], [9.447, 9.703, 20.783], [2.176, 7.677, 18.191], [1.987, 2.328, 14.122], [9.609, 7.169, 16.587], [8.35, 1.993, 13.649], [9.804, 2.089, 17.674], [0.755, 9.422, 13.29], [7.46, 0.237, 17.863], [10.308, 2.287, 8.607], [6.522, 2.077, 14.271], [4.763, 5.917, 15.157], [9.644, 2.89, 15.962], [7.074, 7.611, 12.972], [7.596, 4.654, 13.874], [9.241, 7.116, 10.953], [6.013, 3.014, 15.965]]}, "run_times": ["melt and quench of 2 cells with the learned potential PET-MAD, 64 runs (158 atoms): 2,810 to 4,881 s each on 4 vCPUs (AMD EPYC, Intel Xeon).", "r²SCAN relaxation, 128 runs (158 atoms): 86 to 916 s each on 16 vCPUs (AMD EPYC, Intel Xeon).", "HSE06 single point, 4 runs (158 atoms): 367 to 1,049 s each on 16 vCPUs (AMD EPYC, Intel Xeon)."]}